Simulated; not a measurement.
{"formula": "Zr4Ni2H9", "space_group": "P-1", "property": "pair of antisites", "of": {"defect": "Ni and Zr on each other's sites", "ends_as": "another defect, in which an exchanged atom lies far from the site that it was given", "charge": 0}, "method": {"name": "r²SCAN supercell, relaxed in a fixed cell", "program": "dft", "known_error": "It wasn't checked against measurement; in our tests larger cells changed it by up to 0.52 eV, and may change it by more where the two atoms aren't neighbours or leave their sites."}, "notes": ["Two nearby atoms of unlike elements, from among Ni and Zr, were exchanged in a supercell of 90 atoms that repeats every 8.9 Å, and all atoms were relaxed in the fixed cell.", "An element's sites are numbered in the order in which the structure lists them.", "The remaining notes are on the crystal's structure and ground state.", "A measured crystal that otherwise matches it is reported with a distortion to a lower symmetry, which the calculated one lacks."], "caution": "Some of these results are doubtful; see the notes after them.", "values": {"energy_to_exchange_two_nearby_atoms_eV": 3.19}, "structure": {"cell": {"a": 5.576, "b": 5.587, "c": 8.828, "alpha": 81.97, "beta": 97.67, "gamma": 105.13}, "sites": [["Zr", "2i", 0.1654, 0.5043, 0.1605], ["Zr", "2i", 0.2494, 0.0757, 0.9211], ["Zr", "2i", 0.2488, 0.3966, 0.5789], ["Zr", "2i", 0.3214, 0.9838, 0.3338], ["Ni", "2i", 0.1527, 0.8487, 0.6528], ["Ni", "2i", 0.374, 0.6244, 0.8743], ["H", "2i", 0.0013, 0.2484, 0.9988], ["H", "2i", 0.005, 0.2422, 0.7497], ["H", "2i", 0.1202, 0.709, 0.4998], ["H", "2i", 0.1448, 0.249, 0.3556], ["H", "2i", 0.338, 0.2297, 0.1377], ["H", "2i", 0.3458, 0.0664, 0.5589], ["H", "2i", 0.3722, 0.6163, 0.3768], ["H", "2i", 0.3778, 0.8723, 0.1221], ["H", "2i", 0.4197, 0.4012, 0.7978]], "relaxed_in": "r²SCAN", "starting_structure": "a measured one, of the deuterated compound, from the Crystallography Open Database"}, "ground_state": {"method": "r²SCAN", "program": "dft", "energy_above_hull_meV_per_atom": 48, "magnetic_order": "none"}, "notes_on_the_results": {"notes": ["The cheapest pair that stays exchanged is Ni2–Zr2 (2.94 Å), whose exchange takes 3.19 eV.", "The exchanged Zr ends 1.3 Å and the exchanged Ni ends 1.1 Å from the site that it was given, so the energy is that of what the swap turns into, and not of a plain pair of antisites. The distances that shorten by 0.4 Å or more, to under 3.6 Å, are 1 Ni–Zr from 3.14 to 2.72 Å, 2 Ni–Zr from 3.54 to 2.76 Å, 2 H–Zr from 2.77 to 2.04 Å, 1 Ni–Ni from 2.88 to 2.41 Å, 1 H–Zr from 2.96 to 2.12 Å, 1 H–Ni from 3.40 to 1.62 Å and 30 more, which may include new bonds. In all, 1 Ni, 1 Zr and 1 H move by 1.1 to 2.1 Å.", "A learned potential (PET-OMat) gave DFT its first guesses, and found no other low minimum by pushing the atoms around this pair, leaving aside any in which it goes back. Also relaxed: Ni1–Zr3 (2.89 Å), 0.13 eV higher; Ni2–Zr1 (2.84 Å), 0.34 eV higher; Ni2–Zr2 (2.91 Å) from a pushed guess, 0.38 eV higher; Ni2–Zr1 (2.89 Å), 0.49 eV higher; Ni2–Zr4 (2.97 Å), 0.54 eV higher; Ni1–Zr3 (2.96 Å), 0.65 eV higher; Ni2–Zr2 (2.91 Å) from its first guess, 0.73 eV higher; Ni1–Zr4 (3.05 Å), 0.79 eV higher; Ni1–Zr4 (3.02 Å), 0.82 eV higher; Ni1–Zr3 (3.01 Å), 0.94 eV higher; Ni1–Zr1 (4.73 Å), 1.67 eV higher; another Ni1–Zr1 (4.73 Å), 1.67 eV higher; and 7 more. Part of that comparison is only on the relaxation's coarser k-points. Ni2–Zr2 (2.88 Å), Ni1–Zr2 (2.77 Å), Ni1–Zr1 (2.79 Å) and Ni1–Zr4 (2.83 Å) don't count, since on relaxing one of the two atoms goes back to its own site. Further pairs were relaxed only with that potential, which puts Ni2–Zr3 (2.98 Å) and Ni2–Zr1 (2.91 Å) higher, though it can misrank them.", "The remaining notes are on the crystal's structure and ground state.", "The crystal's relaxation began in space group P-1 with 60 atoms in the primitive cell, and ended within 0.03 Å of a smaller cell in that group."]}, "run_times": {"this_property": ["The learned potential PET-OMat, relaxations of a supercell with an antisite pair, 2 runs (90 atoms): 85 s (9 defect positions) and 3.1 min (16 defect positions) on 16 vCPUs.", "r²SCAN relaxation in a fixed cell, 27 runs (90 atoms, 3×3×3 k-mesh): from 43 s (6 steps) to 7.4 min (14 steps) on 16 vCPUs, summing to 47 min.", "r²SCAN single point, 54 runs: from 9 s (30 atoms, 81 k-points) to 5.6 min (90 atoms, 210 k-points) on 16 vCPUs, summing to 1.9 h.", "Together these used 44 vCPU-hours.", "Its runs, timed or not, include those on the perfect crystal."]}}